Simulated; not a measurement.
{"formula": "Mo3Te2Se4", "space_group": "P-6m2", "property": "relaxed structure and formation energy", "method": {"name": "r²SCAN+rVV10", "program": "dft", "known_error": "On layered crystals in our tests, it missed measured formation enthalpies by 0.08 eV per atom and volumes by 1.9% on average. Its competing phases and elements may have used any of our builds. Put on one zero, their energies agreed within 0.13 meV per atom in nine of ten, but about one magnetic run in fifty ended in another state."}, "notes": ["A learned potential took the relaxation's first steps, and DFT finished it. No distortion of lower symmetry was looked for, except any that an order of spins or orbitals brings, so the crystal may be unstable against one.", "The values with spin–orbit coupling rest on a further run, with no atom moved. All the others leave it out.", "The hull is built from a list of measured and predicted phases of these elements, in the same method. Most of those were relaxed by a learned potential and then loosely by DFT, which in a few left the potential's cell as it was.", "In our tests the cohesive energies of 22 transition metals missed by 0.4 eV per atom on average, and a compound carries its elements' errors in proportion.", "A label such as Mo1 counts that element's sites, in the structure's order.", "The formation energy is relative to bcc Mo, trigonal Te and trigonal Se.", "Without spin–orbit coupling, a narrow gap in r²SCAN+rVV10 of a compound of Sb, Te, Hg or Tl can be too wide as well as too narrow."], "caution": "Some of these results are doubtful; see the notes after them.", "structure": {"cell": {"a": 3.379, "c": 20.831}, "sites": [["Mo", "1a", 0, 0, 0], ["Mo", "2h", "1/3", "2/3", 0.3294], ["Te", "2h", "1/3", "2/3", 0.0892], ["Se", "2g", 0, 0, 0.251], ["Se", "2g", 0, 0, 0.4078]], "relaxed_in": "r²SCAN+rVV10", "before_relaxation": {"source": "a calculated one from the Alexandria database", "space_group": "P-6m2", "cell": {"a": 3.396, "c": 22.163}, "sites": [["Mo", "1a", 0, 0, 0], ["Mo", "2h", "1/3", "2/3", 0.3299], ["Te", "2h", "1/3", "2/3", 0.0846], ["Se", "2g", 0, 0, 0.2555], ["Se", "2g", 0, 0, 0.4042]]}}, "values": {"formation_energy_eV_per_atom": -0.568, "energy_above_hull_meV_per_atom": 37, "cohesive_energy_eV_per_atom": 4.33, "band_gap_eV": 0.64, "gap_is_direct": false, "least_direct_gap_eV": 0.69, "density_g_per_cm3": 6.93, "volume_Å3_per_atom": 22.88, "magnetic_order": "none", "formation_energy_with_spin_orbit_eV_per_atom": -0.563, "band_gap_with_spin_orbit_eV": 0.57, "least_direct_gap_with_spin_orbit_eV": 0.57, "dimensions_of_bonding": 2, "is_polar": false, "nearest_neighbours_Å": {"Mo–Se": 2.54, "Mo–Te": 2.69}, "neighbours": {"Mo1": "6 Te at 2.69 Å and 6 Mo at 3.38 Å [MoTe₆ trigonal prism]", "Mo2": "6 Se at 2.54 Å and 6 Mo at 3.38 Å [MoSe₆ trigonal prism]", "Te": "3 Mo at 2.69 Å", "Se1": "3 Mo at 2.54 Å", "Se2": "3 Mo at 2.54 Å"}, "lowest_mixture_of_other_formulas": [{"formula": "MoSe2", "space_group": "R3m", "share_of_atoms": 0.667, "formation_energy_eV_per_atom": -0.754, "structure_is_from": "the Materials Project"}, {"formula": "MoTe2", "space_group": "P6_3/mmc", "share_of_atoms": 0.333, "formation_energy_eV_per_atom": -0.306, "structure_is_from": "the Materials Project"}], "energy_above_that_mixture_meV_per_atom": 37}, "notes_on_the_results": {"notes": ["With a gap as narrow as this crystal's, r²SCAN+rVV10 can put the wrong valley lowest, as it does in Ge.", "In a separate calculation of its elastic constants at 0 K, a strain lowered the structure's energy, so it came out mechanically unstable. These values are for it undistorted.", "Through its 6 Te, Mo1 shares edges with 6 Mo. Through its 6 Se, Mo2 shares edges with 6 Mo.", "The strongest bonds, judged by their lengths, form layers, and the shortest contact between those is Se–Se at 3.84 Å.", "Another structure of this formula, one from the Materials Project in space group P3m1, lies 1 meV per atom above the crystal, which counts as a tie, and has nearly the same volume.", "No moments survive from a start with parallel spins.", "The band gap is indirect, from L to K. The least direct gap lies at H."]}, "run_times": {"relaxation_and_ground_state": ["The learned potential PET-MAD, first guess at the structure, which DFT may not use (9 atoms): 11 s on 4 vCPUs (Intel Xeon).", "r²SCAN+rVV10 single point, 3 runs (9 atoms): from 14 s (128 k-points) to 22 s (288 k-points) on 4 vCPUs (AMD EPYC), summing to 51 s.", "r²SCAN+rVV10 relaxation, 2 runs (9 atoms): 10 s (242 k-points, 2 steps) and 14 s (162 k-points, 7 steps) on 16 vCPUs (AMD EPYC).", "r²SCAN+rVV10 relaxation (9 atoms, 162 k-points, 2 steps): 21 s on 4 vCPUs (AMD EPYC).", "r²SCAN+rVV10 single point with band energies (9 atoms, 162 k-points, bands at 80 k-points): 7 s on 16 vCPUs (AMD EPYC).", "r²SCAN+rVV10 single point with band energies, 2 runs (9 atoms, 162 k-points): 18 s (bands at 12 k-points) and 24 s (bands at 33 k-points) on 4 vCPUs (AMD EPYC).", "r²SCAN+rVV10+SOC single point with band energies (9 atoms, 128 k-points, bands at 12 k-points): 20 s on 16 vCPUs (AMD EPYC).", "Together these used 22 vCPU-minutes."]}}